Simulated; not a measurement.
{"formula": "Y2SiO5", "space_group": "Pnma", "property": "infrared spectrum", "method": {"name": "r²SCAN, from the harmonic vibrations at Γ and the Born charges", "program": "dft", "known_error": "In our tests of r²SCAN on 200 measured infrared and Raman lines of 41 crystals, half of the frequencies were within 1.6% and nine in ten within 7%, soft ones worst, but no intensity was compared with a measurement."}, "notes": ["By symmetry, the optical modes are 16Ag + 8B1g + 16B2g + 8B3g, seen in Raman spectra alone; 15B1u + 7B2u + 15B3u, seen in infrared spectra alone; and 8Au, seen in neither.", "Only a few kinds of bond are examined in naming a mode's motion, so it may also stretch others.", "The lines are at their harmonic, transverse frequencies. Stability away from Γ wasn't calculated. Intensities are areas, averaged over directions and for a mole of the formula as it's written. A relative one has the largest as 100, and is null where symmetry forbids the line. Brackets give the direction of the field that is absorbed. Only the main shares of the kinetic energy are given.", "The remaining notes are on the crystal's structure and ground state.", "The gap in r²SCAN is typically 20 to 30% too narrow, by our tests."], "caution": "The crystal's structure or ground state is in some doubt; see the notes after the results.", "structure": {"cell": {"a": 10.12, "b": 3.651, "c": 10.704}, "sites": [["Y", "4c", 0.0999, 0.25, 0.214], ["Y", "4c", 0.1395, 0.25, 0.5527], ["Si", "4c", 0.1827, 0.25, 0.8719], ["O", "4c", 0.0249, 0.25, 0.8436], ["O", "4c", 0.2228, 0.25, 0.0247], ["O", "4c", 0.2662, 0.25, 0.7342], ["O", "4c", 0.2772, 0.25, 0.3744], ["O", "4c", 0.4902, 0.25, 0.1055]], "relaxed_in": "r²SCAN", "starting_structure": "a calculated one from the Alexandria database"}, "values": {"infrared_active_lines": 37, "strongest_line_cm-1": 289, "its_intensity_km_per_mol": 1152, "total_intensity_km_per_mol": 6964, "highest_polar_longitudinal_frequency_cm-1": 1016, "lines": [{"frequency_cm-1": 59, "symmetry": "B3g", "relative_intensity": null, "raman_active": true, "kinetic_energy": "Si 80%", "motion": "stretches Si–O"}, {"frequency_cm-1": 66, "symmetry": "Au", "relative_intensity": null, "raman_active": false, "kinetic_energy": "Si 88%", "motion": "stretches Si–O"}, {"frequency_cm-1": 67, "symmetry": "B1g", "relative_intensity": null, "raman_active": true, "kinetic_energy": "Si 89%", "motion": "stretches Si–O"}, {"frequency_cm-1": 80, "symmetry": "B2u (∥ b)", "relative_intensity": 79, "raman_active": false, "kinetic_energy": "Si 85%", "motion": "stretches Si–O"}, {"frequency_cm-1": 90, "symmetry": "B2g", "relative_intensity": null, "raman_active": true, "kinetic_energy": "Y 69%, O 27%"}, {"frequency_cm-1": 102, "symmetry": "Ag", "relative_intensity": null, "raman_active": true, "kinetic_energy": "Y 55%, O 29%, Si 16%"}, {"frequency_cm-1": 108, "symmetry": "Ag", "relative_intensity": null, "raman_active": true, "kinetic_energy": "Y 69%, O 22%"}, {"frequency_cm-1": 119, "symmetry": "B1u (∥ c)", "relative_intensity": 0, "raman_active": false, "kinetic_energy": "Y 75%, O 21%"}, {"frequency_cm-1": 121, "symmetry": "Au", "relative_intensity": null, "raman_active": false, "kinetic_energy": "Y 82%, O 17%"}, {"frequency_cm-1": 124, "symmetry": "B3u (∥ a)", "relative_intensity": 0, "raman_active": false, "kinetic_energy": "Y 93%"}, {"frequency_cm-1": 133, "symmetry": "B3g", "relative_intensity": null, "raman_active": true, "kinetic_energy": "Y 73%"}, {"frequency_cm-1": 135, "symmetry": "B1g", "relative_intensity": null, "raman_active": true, "kinetic_energy": "Y 72%, O 22%"}, {"frequency_cm-1": 141, "symmetry": "Ag", "relative_intensity": null, "raman_active": true, "kinetic_energy": "Y 82%"}, {"frequency_cm-1": 154, "symmetry": "B3u (∥ a)", "relative_intensity": 0, "raman_active": false, "kinetic_energy": "O 46%, Y 41%"}, {"frequency_cm-1": 156, "symmetry": "B1g", "relative_intensity": null, "raman_active": true, "kinetic_energy": "Y 92%"}, {"frequency_cm-1": 158, "symmetry": "Au", "relative_intensity": null, "raman_active": false, "kinetic_energy": "Y 88%"}, {"frequency_cm-1": 158, "symmetry": "B2u (∥ b)", "relative_intensity": 3, "raman_active": false, "kinetic_energy": "Y 91%"}, {"frequency_cm-1": 159, "symmetry": "B1u (∥ c)", "relative_intensity": 5, "raman_active": false, "kinetic_energy": "Y 53%, O 38%"}, {"frequency_cm-1": 165, "symmetry": "B3g", "relative_intensity": null, "raman_active": true, "kinetic_energy": "Y 91%"}, {"frequency_cm-1": 175, "symmetry": "B2g", "relative_intensity": null, "raman_active": true, "kinetic_energy": "Y 77%, O 20%"}, {"frequency_cm-1": 182, "symmetry": "Ag", "relative_intensity": null, "raman_active": true, "kinetic_energy": "O 52%, Y 40%"}, {"frequency_cm-1": 184, "symmetry": "B3u (∥ a)", "relative_intensity": 0, "raman_active": false, "kinetic_energy": "Y 69%, O 28%"}, {"frequency_cm-1": 193, "symmetry": "B2g", "relative_intensity": null, "raman_active": true, "kinetic_energy": "Y 51%, O 40%"}, {"frequency_cm-1": 216, "symmetry": "B2g", "relative_intensity": null, "raman_active": true, "kinetic_energy": "Y 74%, O 23%"}, {"frequency_cm-1": 219, "symmetry": "B1u (∥ c)", "relative_intensity": 8, "raman_active": false, "kinetic_energy": "Y 64%, O 29%"}, {"frequency_cm-1": 223, "symmetry": "B3u (∥ a)", "relative_intensity": 18, "raman_active": false, "kinetic_energy": "Y 53%, O 41%"}, {"frequency_cm-1": 227, "symmetry": "B1u (∥ c)", "relative_intensity": 17, "raman_active": false, "kinetic_energy": "Y 50%, O 46%"}, {"frequency_cm-1": 251, "symmetry": "Ag", "relative_intensity": null, "raman_active": true, "kinetic_energy": "O 49%, Y 39%"}, {"frequency_cm-1": 252, "symmetry": "B2g", "relative_intensity": null, "raman_active": true, "kinetic_energy": "Y 52%, O 42%"}, {"frequency_cm-1": 252, "symmetry": "B1u (∥ c)", "relative_intensity": 2, "raman_active": false, "kinetic_energy": "O 51%, Y 42%"}, {"frequency_cm-1": 260, "symmetry": "Ag", "relative_intensity": null, "raman_active": true, "kinetic_energy": "O 74%, Y 24%"}, {"frequency_cm-1": 263, "symmetry": "B2g", "relative_intensity": null, "raman_active": true, "kinetic_energy": "O 55%, Y 36%"}, {"frequency_cm-1": 272, "symmetry": "B3u (∥ a)", "relative_intensity": 14, "raman_active": false, "kinetic_energy": "O 60%, Y 27%"}, {"frequency_cm-1": 278, "symmetry": "Ag", "relative_intensity": null, "raman_active": true, "kinetic_energy": "O 69%, Y 29%"}, {"frequency_cm-1": 283, "symmetry": "B2g", "relative_intensity": null, "raman_active": true, "kinetic_energy": "O 74%, Si 19%"}, {"frequency_cm-1": 283, "symmetry": "B3g", "relative_intensity": null, "raman_active": true, "kinetic_energy": "O 80%, Y 19%"}, {"frequency_cm-1": 285, "symmetry": "B1u (∥ c)", "relative_intensity": 8, "raman_active": false, "kinetic_energy": "O 70%, Y 19%"}, {"frequency_cm-1": 287, "symmetry": "Au", "relative_intensity": null, "raman_active": false, "kinetic_energy": "O 98%"}, {"frequency_cm-1": 289, "symmetry": "B2u (∥ b)", "relative_intensity": 100, "raman_active": false, "kinetic_energy": "O 69%, Y 28%"}, {"frequency_cm-1": 300, "symmetry": "B1g", "relative_intensity": null, "raman_active": true, "kinetic_energy": "O 75%, Y 23%"}, {"frequency_cm-1": 301, "symmetry": "B3u (∥ a)", "relative_intensity": 2, "raman_active": false, "kinetic_energy": "O 72%, Y 18%"}, {"frequency_cm-1": 310, "symmetry": "B2u (∥ b)", "relative_intensity": 42, "raman_active": false, "kinetic_energy": "O 89%"}, {"frequency_cm-1": 312, "symmetry": "B3u (∥ a)", "relative_intensity": 47, "raman_active": false, "kinetic_energy": "O 84%"}, {"frequency_cm-1": 315, "symmetry": "Au", "relative_intensity": null, "raman_active": false, "kinetic_energy": "O 84%, Y 16%"}, {"frequency_cm-1": 322, "symmetry": "Ag", "relative_intensity": null, "raman_active": true, "kinetic_energy": "Y 50%, O 42%"}, {"frequency_cm-1": 331, "symmetry": "B1u (∥ c)", "relative_intensity": 4, "raman_active": false, "kinetic_energy": "O 85%"}, {"frequency_cm-1": 356, "symmetry": "B2g", "relative_intensity": null, "raman_active": true, "kinetic_energy": "O 68%, Si 19%"}, {"frequency_cm-1": 362, "symmetry": "B1g", "relative_intensity": null, "raman_active": true, "kinetic_energy": "O 97%"}, {"frequency_cm-1": 367, "symmetry": "B3g", "relative_intensity": null, "raman_active": true, "kinetic_energy": "O 98%"}, {"frequency_cm-1": 370, "symmetry": "B1u (∥ c)", "relative_intensity": 34, "raman_active": false, "kinetic_energy": "O 88%"}, {"frequency_cm-1": 400, "symmetry": "B3u (∥ a)", "relative_intensity": 0, "raman_active": false, "kinetic_energy": "O 95%"}, {"frequency_cm-1": 400, "symmetry": "Ag", "relative_intensity": null, "raman_active": true, "kinetic_energy": "O 97%"}, {"frequency_cm-1": 409, "symmetry": "B2g", "relative_intensity": null, "raman_active": true, "kinetic_energy": "O 91%"}, {"frequency_cm-1": 417, "symmetry": "B3g", "relative_intensity": null, "raman_active": true, "kinetic_energy": "O 94%"}, {"frequency_cm-1": 420, "symmetry": "Au", "relative_intensity": null, "raman_active": false, "kinetic_energy": "O 93%"}, {"frequency_cm-1": 423, "symmetry": "B3u (∥ a)", "relative_intensity": 7, "raman_active": false, "kinetic_energy": "O 76%, Si 16%"}, {"frequency_cm-1": 424, "symmetry": "B2u (∥ b)", "relative_intensity": 5, "raman_active": false, "kinetic_energy": "O 97%"}, {"frequency_cm-1": 425, "symmetry": "Ag", "relative_intensity": null, "raman_active": true, "kinetic_energy": "O 99%"}, {"frequency_cm-1": 426, "symmetry": "B2g", "relative_intensity": null, "raman_active": true, "kinetic_energy": "O 89%"}, {"frequency_cm-1": 429, "symmetry": "B1g", "relative_intensity": null, "raman_active": true, "kinetic_energy": "O 97%"}, {"frequency_cm-1": 466, "symmetry": "B1u (∥ c)", "relative_intensity": 15, "raman_active": false, "kinetic_energy": "O 86%"}, {"frequency_cm-1": 474, "symmetry": "B3u (∥ a)", "relative_intensity": 15, "raman_active": false, "kinetic_energy": "O 86%"}, {"frequency_cm-1": 515, "symmetry": "Au", "relative_intensity": null, "raman_active": false, "kinetic_energy": "O 98%"}, {"frequency_cm-1": 516, "symmetry": "B1g", "relative_intensity": null, "raman_active": true, "kinetic_energy": "O 98%"}, {"frequency_cm-1": 521, "symmetry": "B2g", "relative_intensity": null, "raman_active": true, "kinetic_energy": "O 89%"}, {"frequency_cm-1": 527, "symmetry": "B3g", "relative_intensity": null, "raman_active": true, "kinetic_energy": "O 99%"}, {"frequency_cm-1": 527, "symmetry": "B2u (∥ b)", "relative_intensity": 0, "raman_active": false, "kinetic_energy": "O 99%"}, {"frequency_cm-1": 529, "symmetry": "B1u (∥ c)", "relative_intensity": 0, "raman_active": false, "kinetic_energy": "O 86%"}, {"frequency_cm-1": 537, "symmetry": "Ag", "relative_intensity": null, "raman_active": true, "kinetic_energy": "O 88%"}, {"frequency_cm-1": 557, "symmetry": "B1u (∥ c)", "relative_intensity": 12, "raman_active": false, "kinetic_energy": "O 80%, Si 19%"}, {"frequency_cm-1": 567, "symmetry": "B1u (∥ c)", "relative_intensity": 4, "raman_active": false, "kinetic_energy": "O 77%, Si 20%"}, {"frequency_cm-1": 568, "symmetry": "Ag", "relative_intensity": null, "raman_active": true, "kinetic_energy": "O 82%"}, {"frequency_cm-1": 570, "symmetry": "Ag", "relative_intensity": null, "raman_active": true, "kinetic_energy": "O 77%, Si 22%"}, {"frequency_cm-1": 579, "symmetry": "B2g", "relative_intensity": null, "raman_active": true, "kinetic_energy": "O 86%"}, {"frequency_cm-1": 580, "symmetry": "B3u (∥ a)", "relative_intensity": 2, "raman_active": false, "kinetic_energy": "O 83%"}, {"frequency_cm-1": 591, "symmetry": "B3u (∥ a)", "relative_intensity": 1, "raman_active": false, "kinetic_energy": "O 87%"}, {"frequency_cm-1": 603, "symmetry": "B2g", "relative_intensity": null, "raman_active": true, "kinetic_energy": "O 89%"}, {"frequency_cm-1": 688, "symmetry": "B2u (∥ b)", "relative_intensity": 0, "raman_active": false, "kinetic_energy": "O 99%", "motion": "stretches Si–O"}, {"frequency_cm-1": 690, "symmetry": "B1g", "relative_intensity": null, "raman_active": true, "kinetic_energy": "O 99%", "motion": "stretches Si–O"}, {"frequency_cm-1": 690, "symmetry": "B3g", "relative_intensity": null, "raman_active": true, "kinetic_energy": "O 99%", "motion": "stretches Si–O"}, {"frequency_cm-1": 691, "symmetry": "Au", "relative_intensity": null, "raman_active": false, "kinetic_energy": "O 99%", "motion": "stretches Si–O"}, {"frequency_cm-1": 738, "symmetry": "B3u (∥ a)", "relative_intensity": 16, "raman_active": false, "kinetic_energy": "O 86%", "motion": "stretches Si–O"}, {"frequency_cm-1": 755, "symmetry": "B2g", "relative_intensity": null, "raman_active": true, "kinetic_energy": "O 92%", "motion": "stretches Si–O"}, {"frequency_cm-1": 757, "symmetry": "Ag", "relative_intensity": null, "raman_active": true, "kinetic_energy": "O 86%", "motion": "stretches Si–O"}, {"frequency_cm-1": 758, "symmetry": "B1u (∥ c)", "relative_intensity": 3, "raman_active": false, "kinetic_energy": "O 95%", "motion": "stretches Si–O"}, {"frequency_cm-1": 789, "symmetry": "Ag", "relative_intensity": null, "raman_active": true, "kinetic_energy": "O 58%, Si 42%", "motion": "stretches Si–O"}, {"frequency_cm-1": 794, "symmetry": "B1u (∥ c)", "relative_intensity": 73, "raman_active": false, "kinetic_energy": "O 57%, Si 43%", "motion": "stretches Si–O"}, {"frequency_cm-1": 856, "symmetry": "B3u (∥ a)", "relative_intensity": 23, "raman_active": false, "kinetic_energy": "O 62%, Si 37%", "motion": "stretches Si–O"}, {"frequency_cm-1": 877, "symmetry": "B2g", "relative_intensity": null, "raman_active": true, "kinetic_energy": "O 54%, Si 45%", "motion": "stretches Si–O"}, {"frequency_cm-1": 930, "symmetry": "Ag", "relative_intensity": null, "raman_active": true, "kinetic_energy": "O 62%, Si 38%", "motion": "stretches Si–O"}, {"frequency_cm-1": 962, "symmetry": "B3u (∥ a)", "relative_intensity": 39, "raman_active": false, "kinetic_energy": "O 60%, Si 40%", "motion": "stretches Si–O"}, {"frequency_cm-1": 969, "symmetry": "B2g", "relative_intensity": null, "raman_active": true, "kinetic_energy": "O 61%, Si 39%", "motion": "stretches Si–O"}, {"frequency_cm-1": 992, "symmetry": "B1u (∥ c)", "relative_intensity": 4, "raman_active": false, "kinetic_energy": "O 62%, Si 38%", "motion": "stretches Si–O"}]}, "ground_state": {"method": "r²SCAN", "program": "dft", "energy_above_hull_meV_per_atom": 80, "magnetic_order": "none"}, "notes_on_the_results": {"notes": ["The Born charges, as means over directions and each element's atoms, are 3.73 for Y, 3.62 for Si and −2.22 for O. A line's dipole needn't follow from the mean Born charges, since their principal values run from −2.91 to −1.35 for O.", "The remaining notes are on the crystal's structure and ground state.", "The crystal lies 80 meV per atom above another structure of this formula, a measured one (COD 1542007) in space group C2/c."]}, "run_times": {"this_property": ["r²SCAN DFPT Γ-point phonons, permittivity and Born charges with their ground state (32 atoms, 32 k-points, further k-points of its own for the field's response): 91 s on 16 vCPUs (AMD EPYC)."]}}